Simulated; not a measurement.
{"formula": "BaC2", "space_group": "I4/mmm", "property": "orbital make-up of the electronic states", "method": {"name": "r²SCAN, with Löwdin's projections of the states", "program": "our DFT code", "known_error": "In our tests on 61 crystals, our DFT code and VASP agreed within 0.05 eV on a centre and 1 point on a share nine times in ten, but another choice of orbitals often changes a share by 10 to 60% of itself, and typically moves a centre by 0.1 eV, or by 0.3 for an early metal's d and 0.7 for a metal's p."}, "notes": ["Our DFT code projects the states on free atoms' orbitals, made orthogonal by Löwdin's method, and our own script averages over energy, so counts and shares are approximate.", "A shell's centre is the mean energy of the middle 80% of its filled states, over all its element's atoms, and its marks are the means around their 10% and 90% points. Its count includes its share of the bonds, so a formally empty shell has one too.", "Energies are from the valence-band top, and states are counted down to −17 eV. A shell may have gaps between its marks, so its centre is a mean and needn't be a level. Weight in a distant band can pull a mark far out, and the centre too.", "The shares of the highest filled and the lowest empty state are means over any states that are degenerate with them. Those within 0.3 eV can differ, since a flatter band nearby can outweigh that state.", "The rest of the states lies in shells that aren't named, such as most elements' outer s, or in no orbital, as between the atoms. Most metals' empty p shells aren't projected on, so their neighbours' counts and shares take in part of that weight.", "The empty d shell of Ba is projected on for the shares, and not for the counts.", "The d shell of Ba is wide enough to take in part of the neighbours' states, so its weight in the filled states can be too high.", "These states are calculated without spin–orbit coupling, which would split Ba 5p.", "The remaining notes are on the crystal's structure and ground state.", "A real form can lie above another if it is made at high pressure or temperature. DFT can also misrank two forms, as r²SCAN puts rutile above anatase, and hcp Co above bcc.", "The gap in r²SCAN is typically 20 to 30% too narrow, by our tests."], "structure": {"cell": {"a": 4.378, "c": 7.243}, "sites": [["Ba", "2a", 0, 0, 0], ["C", "4e", 0, 0, 0.4134]], "relaxed_in": "r²SCAN", "starting_structure": "a calculated one from the Materials Project"}, "values": {"filled_shells": {"Ba 5p": {"electrons_per_atom": 6.0, "centre_eV": -11.35, "lower_mark_eV": -11.9, "upper_mark_eV": -10.9}, "C 2p": {"electrons_per_atom": 3.3, "centre_eV": -1.57, "lower_mark_eV": -7.4, "upper_mark_eV": -0.3}}, "shares_within_0.3_eV_of_the_valence_band_top_percent": {"C 2p": 67, "Ba 5d": 11, "the rest": 21}, "shares_within_0.3_eV_of_the_conduction_band_bottom_percent": {"Ba 5d": 71, "C 2p": 29, "the rest": 1}, "shares_of_the_highest_filled_state_percent": {"C 2p": 69, "Ba 5d": 5, "the rest": 26}, "shares_of_the_lowest_empty_state_percent": {"Ba 5d": 73, "C 2p": 27}}, "ground_state": {"method": "r²SCAN", "program": "our DFT code", "energy_above_hull_meV_per_atom": 51, "magnetic_order": "none"}, "notes_on_the_results": {"notes": ["The highest energy at which Ba 5p holds most of the states is −10.85 eV, and the next band begins 7.20 eV above that.", "The remaining notes are on the crystal's structure and ground state.", "Another structure of this formula, one from the Materials Project in space group C2/c, lies 6 meV per atom below the crystal."]}, "run_times": {"this_property": ["Our DFT code, r²SCAN single point with density of states, 2 runs (3 atoms, 7×7×7 k-mesh, 15×15×15 k-mesh for the density of states): 7 to 8 s each on 4 vCPUs (AMD EPYC).", "Of these, the runs added for the analysis of the shells (methods run: r²SCAN) used 28 vCPU-seconds.", "Of these, the runs added for the analysis of the band edges (methods run: r²SCAN) used 32 vCPU-seconds.", "A calculation may also rest on runs that weren't added for it."]}}